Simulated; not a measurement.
{"capacitor": "A film of polar (Pca2₁) Hf₀.₅Zr₀.₅O₂ (001), 8 cation planes thick, at the polar bulk's lattice, between Ti(0001) electrodes", "model": "It's a periodic stack at 0 K, which starts as one domain with abrupt, coherent interfaces, though the search may move their outermost anions. One slab of the electrode joins the film's top to the next image's bottom, which shorts the capacitor. The cell's area is 79.2 Å², each plane has 6 of the film's cations, and the electrodes are strained onto it. The alloy is one ordered arrangement, with the same composition in every layer, so its gap can differ from a random alloy's. Unless a change is named, the film starts stoichiometric, with each face ending in half of a plane of O, one for each outermost cation. Polarisation is counted from the cubic fluorite's, with every O kept between its two planes of cations.", "method": "Plane-wave PAW DFT in VASP 6.6.1 at 520 eV, with 2 irreducible k-points, Gaussian smearing of 0.15 eV and no spin. For each face the learned potential PET-MAD proposed structures, from a basin-hopping search of the registry and the outermost atoms' places, at one orientation of the electrode. Where it found several low ones, they were ranked by three DFT steps each, in a film of 6 cation planes whose middle was held as in the bulk. The whole stack's atoms and its third cell vector were then relaxed in r²SCAN+rVV10, with PET-MAD proposing the steps. Every other method is a single point on that structure. A barrier is the distance from the Fermi level to the film's band edge, extrapolated to its outermost cations along the straight line of the electrostatic potential at its middle's atoms, whose slope is the field. In a polar (001) fluorite that line is fitted with a tail from each face, which falls to 31% a plane, so its field is the one that the middle would have without the faces' distortions. r²SCAN+rVV10's edges are those of a crystal that repeats the film's middle, on a Γ-centred mesh and without spin–orbit coupling. Each other method's edges are those, moved by its difference from r²SCAN+rVV10 in the bulk. r²SCAN+rVV10, PBEsol, LDA and RPBE, whose gaps are too small, are each self-consistent in the whole stack, as is TASK, whose gap is wider. The values with HSE06's edges keep r²SCAN+rVV10's potential and Fermi level in the stack. The polarisation is the Berry phase of the crystal that repeats the middle, and the displacement field adds the electrons' response to the film's field, by PBEsol's optical permittivity. A layer's offset is null where it lacks a fifth or more of the bulk's anions. A contact is a pair within 1.2 times the sum of its covalent radii, and isn't a bond where anions lie between two metals.", "known_errors": "These ideal interfaces miss our marks against measured ones, which are rough, oxidised and full of defects. Our 52 barriers with HSE06's edges are a mean of 0.6 eV (28%) off, counting three that we couldn't calculate as wholly wrong, and their changes between electrodes 0.47 eV (94%), with 71% of signs right. In GaN the Fermi level always came out too near the valence band, by up to 1.2 eV. In our own tests, HSE06 in the whole stack differed from its edges alone by a mean of 0.15 eV, and by up to 0.7 (25%). An electrode twice as thick moved two stacks' barriers by up to 0.07 eV (3%), and Quantum ESPRESSO matched VASP's PBEsol barriers to a mean of 0.01 eV (under 1%). The barriers' changes on switching also miss our mark. Eight are a mean of 0.7 eV (130%) from measured ones, which is worse than guessing no change. SrRuO₃'s screening length on BaTiO₃ is 2.1 and 3.4 times two measured ones. An electrode twice as thick moved two stacks' changes by 0.05 eV (14 and 10%). Faces of nearly the same energy can have very different barriers, and the search can miss a lower one. Between HfO₂, Hf₀.₅Zr₀.₅O₂ and ZrO₂ on one electrode, beyond the usual shift between those films, 30% of the barriers differed by over 0.25 eV (14% of their mean), and the worst by 2.5 eV, which can reverse the change on switching. So such a difference may come from the face that was found, and not from the film or electrode.", "numerical_checks": "The relaxation took 30 DFT points, and left a largest force of 0.029 eV/Å. With the faces' tails fitted, r²SCAN+rVV10's voltage across the film, as the top's barrier less the bottom's, is -0.50 V, where a plain line gives -0.27. A single point with spin ended with moments of up to 0.62 µB, on Ti, and an energy 0.076 eV a cell lower. A finer k-mesh moves PBEsol's barriers by up to 0.003 eV (0.1% of its gap), and the voltage across the film from -0.466 to -0.465 V (by 0%). Spin moves r²SCAN+rVV10's barriers by up to 0.005 eV (0.1% of its gap), and the voltage across the film from -0.495 to -0.490 V (by 1%).", "the_film's_bulk": {"lattice": "stress-free", "atoms_in_its_cell": 12, "that_cell's_r²SCAN+rVV10_edges_A": [5.245, 5.035, 5.057], "angles_deg": [90.0, 90.0, 90.0], "gaps_eV": {"r²SCAN+rVV10": 4.59, "PBEsol": 4.03, "LDA": 3.97, "RPBE": 4.14, "TASK": 5.33, "HSE06": 5.75}, "the_polar_phase's_r²SCAN+rVV10_polarisation_across_the_film_uC_per_cm2": 54.7, "its_PBEsol_optical_permittivity": 5.22}, "the_electrodes": {"crystal": "hcp Ti", "face": "Ti(0001)", "r²SCAN+rVV10_bulk_a_b_c_A": [2.927, 2.927, 4.626], "principal_strains_to_fit_the_film_percent": [3.5, 3.2], "atomic_planes": 6, "atoms_in_its_first_plane": {"Ti": 10}}, "on_switching": {"about": "The downward state is the upward one inverted. Each polarity has its own lowest interfaces, so these include any change in their bonding or registry, which a real electrode may not follow. The effective screening length is ε₀ times the barrier's change over the displacement field's, and is negative where that bonding outweighs the imperfect screening.", "either_electrode": {"electron_barrier_with_the_polarisation_pointing_away_less_towards_it_eV": {"r²SCAN+rVV10": 0.5, "PBEsol": 0.47, "LDA": 0.45, "RPBE": 0.47, "TASK": 0.54, "the_methods_agree_in_sign": "yes", "PBEsol_on_a_finer_k-mesh": 0.47, "r²SCAN+rVV10_with_spin": 0.49}, "r²SCAN+rVV10_effective_screening_length_A": 0.045}}, "polarised_upwards": {"outcome": "It stays polar, with 92% of the bulk's polarisation across its middle, though at a face it became distorted.", "between_the_outermost_cation_planes_A": 17.46, "barriers_at_the_bottom_and_top_eV": {"HSE06's edges on r²SCAN+rVV10's line-up": {"for_electrons": [1.36, 0.87], "for_holes": [4.37, 4.87]}, "r²SCAN+rVV10": {"for_electrons": [0.94, 0.45], "for_holes": [3.64, 4.13]}, "PBEsol": {"for_electrons": [0.82, 0.36], "for_holes": [3.19, 3.65]}, "LDA": {"for_electrons": [0.79, 0.34], "for_holes": [3.17, 3.61]}, "RPBE": {"for_electrons": [0.85, 0.38], "for_holes": [3.27, 3.74]}, "TASK": {"for_electrons": [1.12, 0.58], "for_holes": [4.19, 4.73]}, "PBEsol_on_a_finer_k-mesh": {"for_electrons": [0.83, 0.36], "for_holes": [3.18, 3.65]}, "r²SCAN+rVV10_with_spin": {"for_electrons": [0.94, 0.45], "for_holes": [3.64, 4.13]}}, "upward_field_in_the_film_MV_per_cm": {"r²SCAN+rVV10": -2.8, "PBEsol": -2.7, "LDA": -2.6, "RPBE": -2.7, "TASK": -3.1}, "r²SCAN+rVV10_in_the_middle": {"upward_polarisation_of_its_structure_at_no_field_uC_per_cm2": 50.4, "upward_displacement_field_uC_per_cm2": 49.1, "strain_across_the_film_percent": 0.2}, "r²SCAN+rVV10_cation_planes_from_the_bottom": {"height_A": [0.0, 2.5, 5.03, 7.56, 10.1, 12.64, 15.15, 17.46], "cations'_offset_above_their_layer's_anions_A": [null, 0.26, 0.27, 0.27, 0.27, 0.26, 0.18, null], "that_offset_in_the_bulk_A": [0.29, 0.29, 0.29, 0.29, 0.29, 0.29, 0.29, 0.29], "states_at_the_Fermi_level_per_eV_and_cation": [0.13, 0.01, 0.0012, 0.00021, 0.00073, 0.0078, 0.039, 0.22], "nearest_phase_of_each_pair_of_neighbouring_layers": ["polar upwards", "polar upwards", "polar upwards", "polar upwards", "polar upwards", "polar upwards", "distorted"], "cations'_mean_Bader_charge_e": [2.17, 2.67, 2.67, 2.67, 2.67, 2.63, 2.53, 1.95]}, "r²SCAN+rVV10_interfaces": {"bottom": {"outermost_cations_to_the_electrode's_first_plane_A": 2.74, "that_plane's_buckling_A": 0.31, "outermost_non-metals'_heights_beyond_those_cations_A": {"O": [1.38, 1.38, 1.49, 1.51, 1.69, 1.69]}, "contacts_from_the_film_to_the_electrode": [{"pair": "O–Ti", "per_nm2": 22.7, "shortest_and_mean_A": [2.07, 2.14]}, {"pair": "Hf–Ti", "per_nm2": 13.9, "shortest_and_mean_A": [2.94, 3.46]}, {"pair": "Zr–Ti", "per_nm2": 12.6, "shortest_and_mean_A": [2.96, 3.35]}], "Bader_charge_of_the_electrode's_nearer_half_e_per_nm2": 6.2, "outermost_non-metals'_mean_Bader_charges_e": {"O": -1.4}, "search": "PET-MAD relaxed 192 structures, and DFT tried 4. In J/m² over the chosen one they had 0.02, 0.00, 0.00, 0.00 in r²SCAN+rVV10, roughly, and -0.06, -0.03, -0.01, 0.00 on PET-MAD."}, "top": {"outermost_cations_to_the_electrode's_first_plane_A": 2.59, "that_plane's_buckling_A": 0.33, "outermost_non-metals'_heights_beyond_those_cations_A": {"O": [1.22, 1.22, 1.25, 1.25, 1.43, 1.56]}, "contacts_from_the_film_to_the_electrode": [{"pair": "O–Ti", "per_nm2": 22.7, "shortest_and_mean_A": [2.04, 2.17]}, {"pair": "Hf–Ti", "per_nm2": 12.6, "shortest_and_mean_A": [2.9, 3.22]}, {"pair": "Zr–Ti", "per_nm2": 15.1, "shortest_and_mean_A": [2.91, 3.4]}], "the_film_is_reconstructed_here": "Its atoms under the outermost cations lie up to 0.9 Å from the bulk's sites.", "Bader_charge_of_the_electrode's_nearer_half_e_per_nm2": 5.9, "outermost_non-metals'_mean_Bader_charges_e": {"O": -1.4}, "search": "PET-MAD relaxed 192 structures, and DFT tried 4. In J/m² over the chosen one they had 0.01, 0.00, 0.02, 0.22 in r²SCAN+rVV10, roughly, and -0.01, 0.00, 0.03, 0.39 on PET-MAD."}}, "r²SCAN+rVV10_structure": {"formula": "O96Hf24Zr24Ti60", "cell_A": [[5.245, 0.0, 0.0], [0.005, 15.105, 0.0], [1.835, -3.014, 33.988]], "only_these_atoms_are_printed": "those from 0.7 Å inside the outermost cations' planes to 3.7 Å outside", "atoms_x_y_z_A": "Ti 0.67 5.56 -2.91; Ti 3.29 7.07 -2.86; Ti 3.34 13.18 -2.79; Ti 3.22 4.13 -2.76; Ti 3.19 1.10 -2.76; Ti 0.72 14.69 -2.75; Ti 0.71 11.67 -2.69; Ti 0.48 2.56 -2.68; Ti 0.60 8.56 -2.64; Ti 3.25 10.12 -2.60; O 1.58 6.99 -1.69; O 4.24 5.58 -1.69; O 3.94 2.66 -1.51; O 1.47 1.16 -1.49; O 1.32 4.09 -1.38; O 4.03 8.56 -1.38; Zr 2.37 2.60 -0.09; Zr 2.49 12.60 -0.01; Zr 2.50 7.71 0.01; Hf 5.10 10.03 0.01; Hf 5.13 0.05 0.02; Hf 5.15 5.04 0.06; Zr 2.18 10.23 17.31; Hf 5.13 2.43 17.45; Hf 5.12 12.80 17.45; Hf 5.07 7.41 17.47; Zr 2.57 0.02 17.49; Zr 2.52 5.21 17.58; O 0.73 5.81 18.67; O 3.38 13.20 18.68; O 3.41 7.07 18.71; O 0.90 11.44 18.71; O 0.77 8.66 18.88; O 3.32 10.12 19.02; Ti 1.72 13.13 19.92; Ti 4.37 14.65 19.92; Ti 4.26 5.60 19.99; Ti 1.44 1.22 19.99; Ti 1.68 7.13 20.01; Ti 4.26 11.61 20.04; Ti 1.49 4.12 20.07; Ti 4.24 8.66 20.12; Ti 4.05 2.55 20.14; Ti 1.60 10.11 20.24"}}, "run_times": ["r²SCAN+rVV10 relaxation of the film's bulk crystal in VASP (12 atoms): 974 s on 32 vCPUs (AMD EPYC).", "r²SCAN+rVV10, PBEsol, LDA, RPBE, TASK band edges of the film's bulk crystal in VASP (12 atoms): 110 s on 32 vCPUs (AMD EPYC).", "HSE06 band edges of the film's bulk crystal in VASP (12 atoms): 2,856 s on 32 vCPUs (AMD EPYC).", "r²SCAN+rVV10 Berry phases and PBEsol optical permittivity of the film's bulk crystal in VASP (12 atoms): 1,084 s on 32 vCPUs (AMD EPYC).", "r²SCAN+rVV10 relaxation of an electrode's bulk crystal in VASP (2 atoms): 327 s on 16 vCPUs (AMD EPYC).", "search for an interface's structure with the learned potential PET-MAD, 2 runs (132 atoms): 778 to 1,009 s each on 32 vCPUs (AMD EPYC).", "first relaxation of a capacitor with the learned potential PET-MAD, 8 runs (168 to 204 atoms): 20 to 32 s each on 8 vCPUs (AMD EPYC, Intel Xeon).", "r²SCAN+rVV10 relaxation of a capacitor in VASP, with steps from PET-MAD, 11 runs (168 to 204 atoms): 3,241 to 25,536 s each on 32 vCPUs (AMD EPYC, Intel Xeon).", "r²SCAN+rVV10 single point of a capacitor in VASP, with Bader charges by critic2 (204 atoms): 2,271 s on 32 vCPUs (AMD EPYC).", "PBEsol, LDA, RPBE single points of a capacitor in VASP (204 atoms): 2,535 s on 32 vCPUs (Intel Xeon).", "PBEsol single point of a capacitor in VASP (204 atoms): 3,471 s on 32 vCPUs (Intel Xeon).", "r²SCAN+rVV10 single point of a capacitor with spin in VASP (204 atoms): 10,319 s on 32 vCPUs (AMD EPYC).", "TASK single point of a capacitor in VASP (204 atoms): 1,778 s on 32 vCPUs (Intel Xeon).", "r²SCAN+rVV10 band edges and Berry phase of a crystal that repeats the film's middle in VASP (12 atoms): 94 s on 32 vCPUs (AMD EPYC)."]}